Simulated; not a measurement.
{"formula": "C11H9AuCl3N", "space_group": "P-1", "property": "Bader charges", "method": {"name": "r²SCAN+rVV10, with Bader's analysis of the density", "program": "our DFT code", "known_error": "In our tests on over 100 crystals, our DFT code's and VASP's mean charges of an element differed by 0.01 e in the median, and by about 0.3 e at most, in perchlorates, where our DFT code's match a calculation with all the electrons."}, "notes": ["Sites are numbered by element in the order of the structure's list, and are given only where an element's atoms differ by 0.05 e or more.", "A Bader charge is not an oxidation state: in a salt it's usually smaller, and in an alloy it also counts how the atoms share the space.", "Our own script averages the atoms' charges, and gives any maximum of the density on a bond between two like atoms of a non-metal or metalloid to those atoms.", "The values leave out spin–orbit coupling."], "caution": "The crystal's structure or ground state is in some doubt; see the notes after the results.", "values": {"mean_charges_e": {"N": -1.25, "H": 0.09, "Au": 0.89, "C": 0.07, "Cl": -0.42}, "charges_of_unlike_sites_e": {"H1": 0.12, "H2": 0.06, "H3": 0.13, "H4": 0.11, "H5": 0.06, "H6": 0.09, "H7": 0.07, "H8": 0.12, "H9": 0.06, "C1": 0.49, "C2": 0.0, "C3": 0.5, "C4": -0.01, "C5": -0.02, "C6": -0.05, "C7": 0.01, "C8": -0.03, "C9": -0.03, "C10": -0.03, "C11": -0.03}, "mean_basin_volumes_Å3": {"N": 11.5, "H": 6.3, "Au": 19.3, "C": 11.1, "Cl": 31.1}}, "structure": {"cell": {"a": 7.923, "b": 9.186, "c": 9.906, "alpha": 65.62, "beta": 82.87, "gamma": 68.61}, "sites": [["N", "2i", 0.0448, 0.3247, 0.2856], ["H", "2i", -0.0006, 0.7123, 0.2578], ["H", "2i", 0.1892, 0.5223, 0.9665], ["H", "2i", 0.2736, 0.1075, 0.3489], ["H", "2i", 0.3209, 0.5578, 0.3494], ["H", "2i", 0.2968, 0.2816, 0.6588], ["H", "2i", 0.2979, 0.8662, 0.015], ["H", "2i", 0.399, 0.9009, 0.2227], ["H", "2i", 0.464, 0.2498, 0.3888], ["H", "2i", 0.4967, 0.3471, 0.0772], ["Au", "2i", 0.101, 0.8228, 0.7051], ["C", "2i", 0.0363, 0.5075, 0.7424], ["C", "2i", 0.0638, 0.5777, 0.2815], ["C", "2i", 0.22, 0.2413, 0.3292], ["C", "2i", 0.2232, 0.4155, 0.8029], ["C", "2i", 0.2435, 0.4919, 0.3303], ["C", "2i", 0.2812, 0.4346, 0.9206], ["C", "2i", 0.3238, 0.3217, 0.3521], ["C", "2i", 0.3406, 0.2952, 0.7509], ["C", "2i", 0.4312, 0.7868, 0.0667], ["C", "2i", 0.4535, 0.334, 0.9845], ["C", "2i", 0.4884, 0.8059, 0.1836], ["Cl", "2i", 0.0403, 0.1385, 0.0898], ["Cl", "2i", 0.232, 0.7878, 0.4941], ["Cl", "2i", 0.2617, 0.9903, 0.6904]], "relaxed_in": "r²SCAN+rVV10", "starting_structure": "a measured one from the Crystallography Open Database"}, "ground_state": {"method": "r²SCAN+rVV10", "program": "our DFT code", "energy_above_hull_meV_per_atom": 211, "magnetic_order": "none"}, "notes_on_the_results": {"notes": ["The remaining notes are on the crystal's structure and ground state.", "Its volume ends 6% smaller than in the measured structure from which it began. The calculation leaves out thermal and zero-point expansion.", "In our tests on crystals of molecules, so narrow a gap in r²SCAN+rVV10 was typically 25 to 40% narrower than HSE06's."]}, "run_times": {"this_property": ["Our DFT code, r²SCAN+rVV10 single point with Bader charges (50 atoms, 72 k-points): 23 s on 16 vCPUs (AMD EPYC)."]}}